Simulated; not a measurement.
{"formula": "CsSmGeSe4", "space_group": "P2_12_12_1", "property": "relaxed structure and ground state", "method": {"name": "SCAN", "program": "VASP 6.6.1", "in_general": "The crystal is relaxed with density functional theory in VASP, a plane-wave PAW code, using SCAN, a meta-GGA functional, with spin. DFT starts from a learned potential's guess (PET-MAD or PET-OMat) where that lies near the starting structure, and from the starting structure too where the guess goes far. A few collinear magnetic orders are tried wherever a moment survives, and the relaxation keeps the starting symmetry unless such an order lowers it. All this is at 0 K, for perfectly ordered crystals, without zero-point energy, spin–orbit coupling, a Hubbard U or long-range dispersion forces. VASP gives the energies, forces and stresses, and our own optimiser moves the atoms and the cell, with the stress corrected for the finite cutoff.", "caveats": ["Sm's empty 4f level may really lie below the conduction band, and narrow the gap.", "Holding 4f in the core can leave false steps in formation energy against La and Lu, which keep it in the valence. We haven't measured them in SCAN. A frozen 4f shell overstates the lanthanides' contraction. In our r²SCAN tests against measured cells, insulators' volumes were typically 2% too large with Pr or Nd and 1 to 2% too small with Dy to Tm, against 0.5% too large with Y, La or Lu.", "Our PAW files hold the 4f electrons of Sm in the core, as those of a trivalent ion, so its 4f moments and levels are left out unless a method treats that shell by name."]}, "notes": ["Sm is calculated as trivalent, with its 4f electrons held in the core, so their moment and levels are left out.", "Holding 4f in the core can leave false steps in formation energy against La and Lu, which keep it in the valence. We haven't measured them in SCAN. A frozen 4f shell overstates the lanthanides' contraction. In our r²SCAN tests against measured cells, insulators' volumes were typically 2% too large with Pr or Nd and 1 to 2% too small with Dy to Tm, against 0.5% too large with Y, La or Lu. Sm's empty 4f level may really lie below the conduction band, and narrow the gap."], "values": {"volume_Å3_per_atom": 31.86, "density_g_per_cm3": 5.0, "formation_energy_eV_per_atom": -1.32, "band_gap_eV": 2.04, "least_direct_gap_eV": 2.04, "magnetic_order_without_4f_moments": "none"}, "structure": {"cell": {"a": 6.777, "b": 7.123, "c": 18.481}, "sites": [["Cs", "4a", -0.011, 0.0063, 0.0301], ["Sm", "4a", 0.2079, 0.5178, 0.7266], ["Ge", "4a", 0.2119, 0.0172, 0.3339], ["Se", "4a", 0.0545, 0.742, 0.8549], ["Se", "4a", 0.0614, 0.5132, 0.0895], ["Se", "4a", 0.0954, 0.2572, 0.8474], ["Se", "4a", 0.101, 0.0835, 0.2161]], "relaxed_in": "SCAN", "starting_structure": "a measured one from the Crystallography Open Database", "before_relaxation": {"space_group": "P2_12_12_1", "cell": {"a": 6.707, "b": 7.067, "c": 18.334}, "sites": [["Cs", "4a", 0.007, 0.0073, 0.0307], ["Sm", "4a", 0.2068, 0.5184, 0.7265], ["Ge", "4a", 0.2108, 0.0177, 0.3356], ["Se", "4a", 0.0556, 0.7395, 0.8564], ["Se", "4a", 0.0641, 0.5145, 0.0879], ["Se", "4a", 0.0958, 0.2576, 0.8492], ["Se", "4a", 0.1034, 0.0794, 0.2161]]}}, "measured": ["Measured at 298 K: a = 6.707 Å, b = 7.067 Å and c = 18.334 Å (Martin and Dorhout, Inorganic Chemistry, 2003; COD 4310304). The relaxed volume is 2.7% larger. In the measured cell, the relaxed fractional coordinates put every atom within 0.13 Å of its measured place."], "notes_on_the_results": {"notes": ["Relaxed CsSmGeSe₄: space group P2_12_12_1, 28 atoms in the primitive cell, 31.86 Å³ per atom, 5.00 g/cm³", "Neighbours: Cs has 9 Se at 3.56 to 4.47 Å and 1 Ge at 4.16 Å [1 more Se at 4.72 Å]. Sm has 7 Se at 2.96 to 3.13 Å. Ge has 4 Se at 2.33 to 2.37 Å [GeSe₄ tetrahedron, angles 102 to 116°]. Se1 and Se3 have 1 Ge at 2.36 to 2.37 Å, 2 Sm at 3.00 to 3.05 Å and 2 Cs at 3.77 to 4.04 Å. Se2 has 1 Ge at 2.33 Å, 1 Sm at 2.98 Å and 4 Cs (3 at 3.65 to 3.81 and 1 at 4.47 Å). Se4 has 1 Ge at 2.35 Å, 2 Sm at 2.96 and 3.13 Å and 1 Cs at 3.56 Å. The shortest Sm–Ge distance is 3.55 Å.", "DFT ends in this structure both from the starting structure and from a learned potential's guess.", "Formation energy: −1.320 eV per atom, from bcc Cs (space group Im-3m), rhombohedral Sm (space group R-3m), Ge (space group Fd-3m) and trigonal Se (space group P3_121).", "Magnetism: no moments survive from a start with parallel spins. Sm's 4f moment is left out, since its 4f electrons are held in the core.", "Band gap (SCAN): 2.04 eV, direct, at Γ."]}, "run_times": {"this_calculation": ["The learned potential PET-OMat, first guess at the structure, which DFT may not use (28 atoms): 8 s on 4 vCPUs (AMD EPYC).", "VASP, SCAN single point, 3 runs (28 atoms): from 6.7 min (9 k-points, spin-polarised, light settings) to 12 min (36 k-points) on 16 vCPUs (AMD EPYC), summing to 26 min.", "The learned potential PET-OMat, finite-difference Hessian to precondition DFT's relaxation, 2 runs (28 atoms): 13 to 15 s each on 4 vCPUs (AMD EPYC).", "VASP, SCAN relaxation, 2 runs (28 atoms, 9 k-points, 3 steps): 17 to 20 min each on 16 vCPUs (AMD EPYC).", "VASP, SCAN single point with band energies (28 atoms, 12 k-points, bands at 41 k-points): 36 min on 16 vCPUs (AMD EPYC).", "Together these used 27 vCPU-hours."]}}